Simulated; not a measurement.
{"formula": "WO3", "space_group": "Pbcn", "property": "point defect", "of": {"defect": "Sb on W's site"}, "method": {"name": "HSE06 supercell at one k-point, with the atoms held where r²SCAN left them after a search in PBEsol, and corrected for its size", "program": "VASP 6.6.1, with our DFT code for the band gap and the permittivities, and pydefect 0.10.1 for the correction", "known_error": "Only two deep acceptors' levels were checked, which were 0.06 and 0.13 eV deeper than measured."}, "notes": ["Charges from +3 to −1 were calculated, in a supercell of 64 atoms whose images lie 10.5 Å apart. There, at one mean-value k-point, away from Γ, VASP relaxed 15 defect structures with PBEsol, and then, with r²SCAN, the best at each charge that the defect held. A relaxation stops, often at its first step in the second functional, once it is predicted to gain under 4 meV more in the first or 8 meV in the second, and that gain is counted. One that runs out of steps may have up to 50 meV left. The size correction (after Kumagai and Oba) uses a static permittivity of 11 to over 200 by axis.", "Only the nearest neighbours are listed, so longer bonds may be left out.", "In such a compound of W, HSE06's gap may be too wide as well as too narrow, and the levels' depths err with it.", "The remaining notes are on the crystal's structure and ground state.", "A measured crystal that otherwise matches it is reported with a distortion to a lower symmetry, which the calculated one lacks.", "The gap in r²SCAN is typically 20 to 30% too narrow, by our tests."], "caution": "Some of these results are doubtful; see the notes after them.", "values": {"host_band_gap_eV": 2.88, "stable_charges": null, "transition_levels": [{"charges": "+2/-1", "above_valence_band_eV": null, "below_conduction_band_eV": null}]}, "structure": {"cell": {"a": 7.338, "b": 7.769, "c": 7.58}, "sites": [["W", "8d", 0.2482, 0.2181, 0.0279], ["O", "8d", 0.0004, 0.2206, 0.9655], ["O", "8d", 0.2144, 0.2424, 0.2594], ["O", "8d", 0.2181, 0.4948, 0.0122]], "relaxed_in": "r²SCAN", "starting_structure": "a calculated one from the Materials Project"}, "ground_state": {"method": "r²SCAN", "program": "our DFT code", "energy_above_hull_meV_per_atom": 0, "magnetic_order": "none"}, "notes_on_the_results": {"notes": ["VASP then ran HSE06 on four of the defect's structures and on the perfect cell, with the atoms held. Those are the states that were stable in r²SCAN or might become so, and the hybrid hasn't tested any other charge. The valence-band top is the perfect cell's highest level, moved by r²SCAN's step from its k-point to the true top, and the gap of 2.9 eV is HSE06's by our DFT code. These values leave out spin–orbit coupling, which narrows the ground state's gap by 0.07 eV.", "The study in r²SCAN has these doubts. The closed shell at a charge of +1 came out unstable beside a stable open one, from whose structure it wasn't started. So a lower form or spin of it may have been missed, and its energy and levels aren't settled. The hybrid ran only on its structures, so a level beside a charge of +1 isn't settled here either.", "As the Fermi level rises through the gap, the defect's charge seems to go from +2 to −1. (+2/−1) isn't settled, and came out 1.06 eV above the valence-band top and 1.82 eV below the conduction-band bottom. It takes more than one electron at once (negative U), and there the charge +1 lies 0.49 eV higher and 0 lies 0.15 eV higher.", "Counting from the valence-band top, the study from r²SCAN's energies, in the same gap, has (+2/−1) at 0.92 eV. Not all of that study's levels are settled.", "At a charge of −1, it has 6 O at 1.92 to 2.08 Å, where W had 6 O at 1.76 to 2.16 Å. At a charge of +2, with one unpaired electron and 94% of the atoms' spin on two O, it has 6 O at 1.88 to 2.17 Å, where W had 5 O at 1.76 to 2.08 Å, and lies 0.6 Å off the site, and one O atom has moved 1.3 Å off its site.", "At a charge of +1, HSE06 leaves a force of 1.1 eV/Å, net of any in the perfect cell, on an atom of a localised state that misses being stable by 0.49 eV, so that state might gain up to some tenths of an eV by relaxing."]}, "run_times": {"this_property": ["Our DFT code, HSE06 single point (32 atoms, 3×3×3 k-mesh): 70 s on 16 vCPUs (AMD EPYC).", "Our DFT code, r²SCAN single point with band energies (32 atoms, 54 k-points, bands at 4 k-points): 9 s on 16 vCPUs (AMD EPYC).", "Our DFT code, r²SCAN DFPT Γ-point phonons, permittivity and Born charges with their ground state (32 atoms, 36 k-points, further k-points of its own for the field's response): 3.5 min on 16 vCPUs (AMD EPYC).", "Our DFT code, r²SCAN DFPT Γ-point phonons with their ground state (32 atoms, 128 k-points): 3.9 min on 16 vCPUs (AMD EPYC).", "pydefect, finite-size charge corrections, 19 runs: 2 to 4 s each on 4 vCPUs, summing to 53 s.", "Its runs, timed or not, include those on the perfect crystal, and the semilocal search for the defect's structures."]}}